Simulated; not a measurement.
{"formula": "TiRuAs", "space_group": "P-62m", "property": "Mössbauer parameters", "of": {"nucleus": "99Ru"}, "method": {"name": "r²SCAN", "program": "dft", "known_error": "In our tests its isomer shifts missed 11 measured ones by 0.06 mm/s on average, of a range of 1.9."}, "notes": ["The parameters are for atoms at rest. Velocities are for the γ ray of 89.4 keV. The coupling is eQVzz, for the excited level's tabulated quadrupole moment Q of +231 mb (Stone, IAEA, INDC(NDS)-0833, 2021).", "The isomer shift is against Ru metal, from the density at the nucleus by a straight line that is fitted to the measured shifts of 11 sites. Four of those are complex ions, which we calculated in salts of our own choice. We haven't compared this nucleus's calculated couplings with measured ones."], "caution": "The crystal's structure or ground state is in some doubt; see the notes after the results.", "values": {"sites": {"Ru": {"isomer_shift_mm_per_s": -0.44, "quadrupole_coupling_mm_per_s": -0.24, "Vzz_1e21_V_per_m2": -3.06, "asymmetry": 0.76, "Vzz_axis": "along c"}}}, "structure": {"cell": {"a": 6.404, "c": 3.776}, "sites": [["Ti", "3f", 0.4187, 0, 0], ["Ru", "3g", 0.7507, 0, 0.5], ["As", "1a", 0, 0, 0], ["As", "2d", "1/3", "2/3", 0.5]], "relaxed_in": "r²SCAN", "starting_structure": "a calculated one from the Open Quantum Materials Database"}, "ground_state": {"method": "r²SCAN", "program": "dft", "energy_above_hull_meV_per_atom": 35, "magnetic_order": "none"}, "notes_on_the_results": {"notes": ["By Löwdin's projections, Ru's d orbitals hold 7.52 electrons, and dxy + dx²−y² − (dxz + dyz)/2 − dz² is −0.23, with z along the axis of Vzz. These counts move charge from anions to cations, so they compare only between sites with like neighbours, and to about 0.03 electron. A positive imbalance makes Vzz more positive, but uneven p orbitals, which aren't counted, often outweigh it.", "The remaining notes are on the crystal's structure and ground state.", "Another structure of this formula, one from the Materials Project in space group Ima2, lies 15 meV per atom below the crystal."]}, "run_times": {"this_property": ["r²SCAN single point with electric field gradients (9 atoms, 3,718 k-points): 28 s on 16 vCPUs (AMD EPYC).", "r²SCAN single point with electric field gradients (9 atoms, 1,700 k-points): 49 s on 4 vCPUs (AMD EPYC).", "r²SCAN single point (9 atoms, 832 k-points): 45 s on 4 vCPUs (AMD EPYC).", "Together these used 14 vCPU-minutes."]}}